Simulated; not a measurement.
{"formula": "La8CuMn7O24", "space_group": "P4/mmm", "property": "Bader charges", "method": {"name": "r²SCAN+U (U = 3 eV on Cu and 1.7 eV on Mn), with Bader's analysis of the density", "program": "our DFT code", "known_error": "In our tests on over 100 crystals, our DFT code's and VASP's mean charges of an element differed by 0.01 e in the median, and by about 0.3 e at most, in perchlorates, where our DFT code's match a calculation with all the electrons."}, "notes": ["Sites are numbered by element in the order of the structure's list, and are given only where an element's atoms differ by 0.05 e or more.", "A Bader charge is not an oxidation state: in a salt it's usually smaller, and in an alloy it also counts how the atoms share the space.", "Our own script averages the atoms' charges, and gives any maximum of the density on a bond between two like atoms of a non-metal or metalloid to those atoms.", "Electrons between the atoms, as in an electride, count as an atom's unless the density has a maximum there.", "The remaining notes are on the crystal's structure and ground state.", "r²SCAN+U can choose the wrong magnetic order, or give one to a crystal that really has none.", "With a U, an order of the d orbitals can distort a crystal far more than it really does."], "caution": "The crystal's structure or ground state is in some doubt; see the notes after the results.", "values": {"mean_charges_e": {"La": 2.17, "Cu": 1.13, "Mn": 1.83, "O": -1.31}, "charges_of_unlike_sites_e": {"Mn1": 1.84, "Mn2": 1.81, "Mn3": 1.84, "Mn4": 1.81, "Mn5": 1.87}, "mean_basin_volumes_Å3": {"La": 17.8, "Cu": 7.8, "Mn": 6.8, "O": 11.5}}, "structure": {"cell": {"a": 7.8, "c": 7.769}, "sites": [["La", "8r", 0.2469, 0.2469, 0.2466], ["Cu", "1a", 0, 0, 0], ["Mn", "1b", 0, 0, 0.5], ["Mn", "1c", 0.5, 0.5, 0], ["Mn", "1d", 0.5, 0.5, 0.5], ["Mn", "2e", 0, 0.5, 0.5], ["Mn", "2f", 0, 0.5, 0], ["O", "2g", 0, 0, 0.2532], ["O", "2h", 0.5, 0.5, 0.2493], ["O", "4i", 0, 0.5, 0.2489], ["O", "4l", 0.2595, 0, 0], ["O", "4m", 0.2491, 0, 0.5], ["O", "4n", 0.2489, 0.5, 0], ["O", "4o", 0.2501, 0.5, 0.5]], "relaxed_in": "r²SCAN+U (U = 3 eV on Cu and 1.7 eV on Mn)", "starting_structure": "a calculated one from the Open Quantum Materials Database"}, "ground_state": {"method": "r²SCAN+U", "program": "our DFT code", "energy_above_hull_meV_per_atom": 43, "magnetic_order": "ferrimagnetic", "kind_of_order_is_decided_in_this_method": false}, "notes_on_the_results": {"notes": ["The remaining notes are on the crystal's structure and ground state.", "The crystal's structure is within 0.1 Å of space group Pm-3m.", "The crystal's relaxation began in space group Pm-3m with 40 atoms in the primitive cell, and didn't keep that symmetry.", "The Mn ions lie on a symmetry axis and, by a rough count from the net moment, may have their d level partly filled, and no run started from a Jahn–Teller distortion that alternates from ion to ion. So r²SCAN+U could have missed a gap that needs such a distortion, or an order of the orbitals or charges.", "The crystal comes out as a metal with its U, which suits insulators: a U favours moments, and an order of charges or orbitals that would open a gap can be missed."]}, "run_times": {"this_property": ["Our DFT code, r²SCAN+U single point with Bader charges (40 atoms, 256 k-points, spin-polarised): 2.2 min on 16 vCPUs (Intel Xeon)."]}}